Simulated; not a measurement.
{"formula": "Al2SiO5", "space_group": "Pnnm", "property": "point defect", "of": {"defect": "N on O's site", "site": ["O", "4g", 0.4247, 0.6376, 0]}, "method": {"name": "r²SCAN supercell at one k-point, searched from several starting structures in PBEsol, relaxed in VASP, given its energies by single points in our DFT code, corrected for its size, and set against HSE06's band edges", "program": "VASP 6.6.1 for the supercells' structures, with our DFT code for their energies, our DFT code for the band edges and the permittivity, and pydefect 0.10.1 for the correction", "known_error": "Twenty-four acceptors' levels were 0.26 eV from measured ones on average, and mostly too deep; formation energies were 0.5 eV off for Schottky and Frenkel pairs, nearly all in halides, and a like calculation of neutral oxygen vacancies was 0.8 eV off. All those tests but the oxygen vacancies' had VASP's energies for the supercells, and not our DFT code's. The cells weren't relaxed again in our DFT code, which would usually change the energies only slightly. A capture's relaxation and emission peak are more sensitive to that."}, "notes": ["The remaining notes are on the crystal's structure and ground state.", "The gap in r²SCAN is typically 20 to 30% too narrow, by our tests."], "caution": "Some of these results are doubtful; see the notes after them.", "structure": {"cell": {"a": 7.791, "b": 7.897, "c": 5.558}, "sites": [["Al", "4e", 0, 0, 0.2418], ["Al", "4g", 0.1297, 0.3612, 0], ["Si", "4g", 0.2462, 0.7484, 0], ["O", "4g", 0.0773, 0.1371, 0], ["O", "4g", 0.1029, 0.5999, 0], ["O", "4g", 0.4247, 0.6376, 0], ["O", "8h", 0.2298, 0.8666, 0.2396]], "relaxed_in": "r²SCAN", "starting_structure": "a measured one from the Crystallography Open Database"}, "values": {"host_band_gap_eV": 6.83, "stable_charges": null, "transition_levels": [{"charges": "+2/0", "above_valence_band_eV": null, "below_conduction_band_eV": null}, {"charges": "0/-1", "above_valence_band_eV": 2.79, "below_conduction_band_eV": 4.03}], "formation_energy_with_fermi_level_at_valence_band_top_eV": {"+3": null, "+2": 0.55, "+1": null, "0": 2.61, "-1": 5.41}, "formation_energy_with_fermi_level_in_mid_gap_eV": 1.99, "growth_for_these_energies": {"favours_the_defect": "most", "chemical_potentials_from_elements_at_0_K_eV": {"N": -1.03, "O": -3.7}, "in_equilibrium_with": ["N₂ gas at 1000 K and 1 bar", "solid Al₂O₃ from the Materials Project", "solid Si₂ON₂ from the Materials Project"]}, "unpaired_electrons": {"+2": 1, "0": 1, "-1": 0}, "capture_of_a_carrier": {"charge_before": 0, "captures": "electron", "zero_phonon_line_eV": 4.03, "relaxation_energy_eV": 1.44, "mean_phonon_energy_meV": 86, "huang_rhys_factor": 16.9, "classical_barrier_to_nonradiative_capture_eV": 1.16, "emission_peak_if_radiative_eV": 2.59, "emission_width_at_300_K_eV": 0.86}}, "ground_state": {"method": "r²SCAN", "program": "our DFT code", "energy_above_hull_meV_per_atom": 0, "magnetic_order": "none"}, "notes_on_the_results": {"notes": ["Charges from +3 to −1 were calculated, in a supercell of 64 atoms whose images lie 9.6 Å apart. There, at one mean-value k-point, away from Γ, VASP relaxed 17 defect structures with PBEsol, and then, with r²SCAN, the best at each charge that the defect held. A relaxation stops, often at its first step in the second functional, once it is predicted to gain under 4 meV more in the first or 8 meV in the second, and that gain is counted. One that runs out of steps may have up to 50 meV left. The size correction (after Kumagai and Oba) uses a static permittivity of 5.4 to 8.6 by axis. Of three sites it is on the one that is lowest at a charge of −1, by 0.05 and 0.82 eV in PBEsol. Its other charges were started only there, and on another site its levels may differ. Of the four sites that O has, only three were calculated.", "Aligned by the mean electrostatic potential, HSE06's valence-band top lies 0.91 eV below r²SCAN's, and its conduction-band bottom 0.24 eV above r²SCAN's, whose gap is 5.68 eV with the supercell's settings. Unless it is said below, a deep level stays put while those edges move, so its depth changes by that edge's shift.", "The formation energies and levels are from single points in our DFT code with r²SCAN, at the same k-point, on the structures that VASP relaxed: the perfect cell's and the defect's at charges of +3, +2, +1, 0 and −1. The elements' energies are our DFT code's too, as the chemical potentials are. The structures, the spins, the orbitals that decide which states count and the relaxation that follows a capture are VASP's. So are r²SCAN's own gap and band edges above, and the energy by which the perfect crystal traps a carrier, which therefore compares only roughly with the energies here.", "A charge between +2 and 0 may be stable too.", "At a charge of −1, it has 1 Si at 1.63 Å and 2 Al at 1.84 Å, where O had 1 Si at 1.64 Å and 2 Al at 1.89 Å. At a charge of 0, with one unpaired electron and 80% of the atoms' spin on one N, it has 1 Si at 1.71 Å and 2 Al at 1.92 Å, where O had 1 Si at 1.64 Å and 2 Al at 1.89 Å. At a charge of +2, with one unpaired electron and 60% of the atoms' spin on one N, it has 1 O at 1.42 Å, where O had 1 Si at 1.64 Å and 2 Al at 1.89 Å (of which 2 Al are now 2.15 Å away and 1 Si is now 1.86 Å away), and lies 0.4 Å off the site, and one O atom has moved 0.8 Å towards the defect's site.", "At a charge of 0 the defect can capture an electron from the conduction-band bottom, which frees 4.03 eV. The atoms then move, by 1.5 amu^½ Å in mass-weighted distance, and give 1.44 eV to phonons, so the emission peaks at 2.59 eV. Of that relaxation, 0.52 eV is the correction for the cell's size, mostly for the ions' polarisation beyond it. The motion and its forces are only those within the cell. By the forces that set off that motion, the phonons' mean energy is 86 meV, and so the Huang–Rhys factor is 17. That makes the band 0.83 eV wide at half its height in the cold, and 0.86 eV at 300 K. The two states' parabolas cross 1.2 eV up, which is the classical barrier to capture without light. Any error in HSE06's gap passes into these energies. Stiff modes rule the phonons' mean energy, so the Huang–Rhys factor is a lower bound. In our tests in GaN, this method's emission peaks were 0.15 to 0.9 eV too low.", "N₂ and O₂ are taken as no richer than at 1000 K and 1 bar, and all else is at 0 K. With the Fermi level less than 1.42 eV below the conduction-band bottom its energy is below zero, so it would form until it had pushed the Fermi level back.", "The size correction reaches 2.4 eV, so the energy at a charge of +3 is less sure. By this method, the last hole at a charge of +2 is bound hardly more deeply, if at all, than one that traps itself in the perfect crystal, which gains 1.17 eV with its self-interaction avoided. So it may belong or pass to the host, and that charge may not be stable. Only the nearest neighbours are listed, so longer bonds may be left out. HSE06 often makes so wide a gap too narrow, by a few tenths of an eV or, in the widest, by over 2 eV, so levels may lie further from one edge or both than is given, and one just inside the true gap may be missed. The edges' error also passes into the formation energies of charged states, and of those with a shallow or localised carrier.", "Another form of this crystal is 2 meV per atom lower, so this one may be unstable to a distortion that this supercell can't hold.", "With two or more holes, this defect may have a lower structure than the search found, since the atoms around it can then bond or move in more ways than were tried. So the values that this is likeliest to change aren't given, and the others are for the structures that were found."]}, "run_times": {"this_property": ["Our DFT code, r²SCAN single point, 7 runs: from 11 s (32 atoms, 24 k-points) to 64 s (64 atoms, 1 k-point, spin-polarised, charged cell) on 4 vCPUs, summing to 3.6 min.", "Our DFT code, HSE06 single point (32 atoms, 16 k-points): 43 s on 16 vCPUs (AMD EPYC).", "Our DFT code, r²SCAN single point with band energies (32 atoms, 54 k-points, bands at 4 k-points): 16 s on 4 vCPUs (AMD EPYC).", "Our DFT code, r²SCAN DFPT Γ-point phonons, permittivity and Born charges with their ground state (32 atoms, 24 k-points, further k-points of its own for the field's response): 50 s on 16 vCPUs (AMD EPYC).", "pydefect, finite-size charge corrections, 20 runs: 2 to 3 s each on 4 vCPUs (AMD EPYC), summing to 49 s.", "Its runs, timed or not, include those on the perfect crystal, and any on an element, but not those behind its hull of competing phases."]}}